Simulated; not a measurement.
{"series": "exchange with a surface group, as the crystal changes (reaction: H₂O(g) + H* → OH* + H₂(g); face: (11-20); cover of the other sites: none; other atom's group: H)", "what_changes": "the crystal", "about": "These values are gathered from the members' own records, and the series may have further members that aren't given here. A pair of members is compared in the methods that have both. The methods disagree on it if two put it in opposite orders, each by more than any stated margin, and it's otherwise too close to tell if one is within that margin. Signs are counted likewise. A percentage is null where the mean size is within the margin. Agreement between methods doesn't show that they're right.", "quantities": [{"quantity": "the largest rise on the whole way from the reactants to the products, any desorption included, in eV", "methods_and_checks": ["Plane-wave PAW DFT on slabs in VASP 6.6.1, with no zero-point terms. A learned potential proposed the structures, r²SCAN+rVV10 converged them, and any other method is a single point on those. This sort of step hasn't been checked against measurements. Where 17 of our saddles' energies from the gas were set against experiments, mostly for small molecules on silicon and metals, r²SCAN+rVV10 was off by 0.38 eV on average (70% of their mean size), and too low in 16. On the same structures the error was 0.30 eV (55%) in rev-vdW-DF2, 0.28 eV (51%) in RPBE. These checks, and any counts of repeated searches, are from calculations in our DFT code, another code. On our DFT code's structures for 81 cases, VASP's barriers and energies differed from that code's by a mean 0.016 eV in r²SCAN+rVV10 (1.4% of their mean size), by 0.009 eV or less in HSE06-D3(BJ) and RPBE (under 1%), and by 0.031 eV in rev-vdW-DF2 (3%). In the 38 quickest of 64 cases that were repeated whole, r²SCAN+rVV10's values differed by a median 0.013 eV (1%). But three of those searches ended with another path or site, and had values up to fourfold, or 1.5 eV, apart. RPBE has no dispersion term, so can put a state that dispersion binds, as it does a large adsorbed molecule, far too high. The methods' agreement is therefore also counted without it."], "members": [{"member": "AlN, at a surface Al atom", "note": "Its own record lists a doubt. It counts from the gas bound at another site. Its largest rise ends at a product far above its lowest. In its lowest product the fragment is on a neighbouring Al atom, and the group's own site is bare, so the reaction energy includes any difference between those sites.", "r²SCAN+rVV10": 1.47, "HSE06-D3(BJ)": 1.57, "rev-vdW-DF2": 1.33, "RPBE": 1.02}, {"member": "GaN, at a surface Ga atom", "note": "Its own record lists a doubt. It counts from the gas bound at another site.", "r²SCAN+rVV10": 1.83, "HSE06-D3(BJ)": 1.9, "rev-vdW-DF2": 1.76, "RPBE": 1.69}], "agreement": {"margin": 0.03, "all methods but RPBE": {"on_each_member's_sign": {"agree": 2, "disagree": 0}, "on_each_pair's_order": {"agree": 1, "disagree": 0}}, "all methods": {"on_each_member's_sign": {"agree": 2, "disagree": 0}, "on_each_pair's_order": {"agree": 1, "disagree": 0}}, "HSE06-D3(BJ) against r²SCAN+rVV10": {"on_each_member's_sign": {"agree": 2, "disagree": 0}, "on_each_pair's_order": {"agree": 1, "disagree": 0}, "mean_difference": 0.085, "mean_absolute_difference_as_percent_of_the_mean_size": 5.2, "mean_absolute_difference_in_changes_between_members_as_percent_of_their_mean_size": 8.3}, "rev-vdW-DF2 against r²SCAN+rVV10": {"on_each_member's_sign": {"agree": 2, "disagree": 0}, "on_each_pair's_order": {"agree": 1, "disagree": 0}, "mean_difference": -0.105, "mean_absolute_difference_as_percent_of_the_mean_size": 6.4, "mean_absolute_difference_in_changes_between_members_as_percent_of_their_mean_size": 19.4}, "RPBE against r²SCAN+rVV10": {"on_each_member's_sign": {"agree": 2, "disagree": 0}, "on_each_pair's_order": {"agree": 1, "disagree": 0}, "mean_difference": -0.295, "mean_absolute_difference_as_percent_of_the_mean_size": 17.9, "mean_absolute_difference_in_changes_between_members_as_percent_of_their_mean_size": 86.1}}}, {"quantity": "the adsorption energy, in eV", "methods_and_checks": ["Plane-wave PAW DFT on slabs in VASP 6.6.1, with no zero-point terms. A learned potential proposed the structures, r²SCAN+rVV10 converged them, and any other method is a single point on those. This sort of step hasn't been checked against measurements. Where 17 of our saddles' energies from the gas were set against experiments, mostly for small molecules on silicon and metals, r²SCAN+rVV10 was off by 0.38 eV on average (70% of their mean size), and too low in 16. On the same structures the error was 0.30 eV (55%) in rev-vdW-DF2, 0.28 eV (51%) in RPBE. These checks, and any counts of repeated searches, are from calculations in our DFT code, another code. On our DFT code's structures for 81 cases, VASP's barriers and energies differed from that code's by a mean 0.016 eV in r²SCAN+rVV10 (1.4% of their mean size), by 0.009 eV or less in HSE06-D3(BJ) and RPBE (under 1%), and by 0.031 eV in rev-vdW-DF2 (3%). In the 38 quickest of 64 cases that were repeated whole, r²SCAN+rVV10's values differed by a median 0.013 eV (1%). But three of those searches ended with another path or site, and had values up to fourfold, or 1.5 eV, apart. RPBE has no dispersion term, so can put a state that dispersion binds, as it does a large adsorbed molecule, far too high. The methods' agreement is therefore also counted without it."], "members": [{"member": "AlN, at a surface Al atom", "note": "Its own record lists a doubt. Its largest rise ends at a product far above its lowest. In its lowest product the fragment is on a neighbouring Al atom, and the group's own site is bare, so the reaction energy includes any difference between those sites.", "r²SCAN+rVV10": -2.15, "HSE06-D3(BJ)": -2.05, "rev-vdW-DF2": -1.98, "RPBE": -1.44}, {"member": "GaN, at a surface Ga atom", "note": "Its own record lists a doubt.", "r²SCAN+rVV10": -1.78, "HSE06-D3(BJ)": -1.68, "rev-vdW-DF2": -1.61, "RPBE": -1.09}], "agreement": {"margin": 0.03, "all methods but RPBE": {"on_each_member's_sign": {"agree": 2, "disagree": 0}, "on_each_pair's_order": {"agree": 1, "disagree": 0}}, "all methods": {"on_each_member's_sign": {"agree": 2, "disagree": 0}, "on_each_pair's_order": {"agree": 1, "disagree": 0}}, "HSE06-D3(BJ) against r²SCAN+rVV10": {"on_each_member's_sign": {"agree": 2, "disagree": 0}, "on_each_pair's_order": {"agree": 1, "disagree": 0}, "mean_difference": 0.1, "mean_absolute_difference_as_percent_of_the_mean_size": 5.1, "mean_absolute_difference_in_changes_between_members_as_percent_of_their_mean_size": 0.0}, "rev-vdW-DF2 against r²SCAN+rVV10": {"on_each_member's_sign": {"agree": 2, "disagree": 0}, "on_each_pair's_order": {"agree": 1, "disagree": 0}, "mean_difference": 0.17, "mean_absolute_difference_as_percent_of_the_mean_size": 8.7, "mean_absolute_difference_in_changes_between_members_as_percent_of_their_mean_size": 0.0}, "RPBE against r²SCAN+rVV10": {"on_each_member's_sign": {"agree": 2, "disagree": 0}, "on_each_pair's_order": {"agree": 1, "disagree": 0}, "mean_difference": 0.7, "mean_absolute_difference_as_percent_of_the_mean_size": 35.6, "mean_absolute_difference_in_changes_between_members_as_percent_of_their_mean_size": 5.4}}}, {"quantity": "the reaction energy, in eV", "methods_and_checks": ["Plane-wave PAW DFT on slabs in VASP 6.6.1, with no zero-point terms. A learned potential proposed the structures, r²SCAN+rVV10 converged them, and any other method is a single point on those. This sort of step hasn't been checked against measurements. Where 17 of our saddles' energies from the gas were set against experiments, mostly for small molecules on silicon and metals, r²SCAN+rVV10 was off by 0.38 eV on average (70% of their mean size), and too low in 16. On the same structures the error was 0.30 eV (55%) in rev-vdW-DF2, 0.28 eV (51%) in RPBE. These checks, and any counts of repeated searches, are from calculations in our DFT code, another code. On our DFT code's structures for 81 cases, VASP's barriers and energies differed from that code's by a mean 0.016 eV in r²SCAN+rVV10 (1.4% of their mean size), by 0.009 eV or less in HSE06-D3(BJ) and RPBE (under 1%), and by 0.031 eV in rev-vdW-DF2 (3%). In the 38 quickest of 64 cases that were repeated whole, r²SCAN+rVV10's values differed by a median 0.013 eV (1%). But three of those searches ended with another path or site, and had values up to fourfold, or 1.5 eV, apart. RPBE has no dispersion term, so can put a state that dispersion binds, as it does a large adsorbed molecule, far too high. The methods' agreement is therefore also counted without it."], "members": [{"member": "AlN, at a surface Al atom", "note": "Its own record lists a doubt. Its largest rise ends at a product far above its lowest. In its lowest product the fragment is on a neighbouring Al atom, and the group's own site is bare, so the reaction energy includes any difference between those sites.", "r²SCAN+rVV10": -1.44, "HSE06-D3(BJ)": -1.25, "rev-vdW-DF2": -1.39, "RPBE": -1.1}, {"member": "GaN, at a surface Ga atom", "note": "Its own record lists a doubt.", "r²SCAN+rVV10": -0.58, "HSE06-D3(BJ)": -0.43, "rev-vdW-DF2": -0.57, "RPBE": -0.31}], "agreement": {"margin": 0.03, "all methods but RPBE": {"on_each_member's_sign": {"agree": 2, "disagree": 0}, "on_each_pair's_order": {"agree": 1, "disagree": 0}}, "all methods": {"on_each_member's_sign": {"agree": 2, "disagree": 0}, "on_each_pair's_order": {"agree": 1, "disagree": 0}}, "HSE06-D3(BJ) against r²SCAN+rVV10": {"on_each_member's_sign": {"agree": 2, "disagree": 0}, "on_each_pair's_order": {"agree": 1, "disagree": 0}, "mean_difference": 0.17, "mean_absolute_difference_as_percent_of_the_mean_size": 16.8, "mean_absolute_difference_in_changes_between_members_as_percent_of_their_mean_size": 4.7}, "rev-vdW-DF2 against r²SCAN+rVV10": {"on_each_member's_sign": {"agree": 2, "disagree": 0}, "on_each_pair's_order": {"agree": 1, "disagree": 0}, "mean_difference": 0.03, "mean_absolute_difference_as_percent_of_the_mean_size": 3.0, "mean_absolute_difference_in_changes_between_members_as_percent_of_their_mean_size": 4.7}, "RPBE against r²SCAN+rVV10": {"on_each_member's_sign": {"agree": 2, "disagree": 0}, "on_each_pair's_order": {"agree": 1, "disagree": 0}, "mean_difference": 0.305, "mean_absolute_difference_as_percent_of_the_mean_size": 30.2, "mean_absolute_difference_in_changes_between_members_as_percent_of_their_mean_size": 8.1}}}]}